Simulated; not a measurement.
{"formula": "Ba2Ag2CoO2Se2", "space_group": "I4/mmm", "property": "electronic permittivity and Born charges", "method": {"name": "HSE06 perturbation theory, with the ions held, on the structure from r²SCAN, in its magnetic order and averaged over that order's domains", "program": "dft", "known_error": "In our tests of HSE06 on 15 magnetic insulators, beside four in which it gave no value or didn't finish, the electronic permittivity was typically 6% from the measured one, and no crystal's mean error was much over 10%, except in two compounds of Eu, whose values were 20 and 51% too high."}, "notes": ["The structure's stability wasn't tested in HSE06.", "The remaining notes are on the crystal's structure and ground state.", "r²SCAN can choose the wrong magnetic order, or give one to a crystal that really has none."], "caution": "Some of these results are doubtful; see the notes after them.", "values": {"electronic_permittivity": null, "refractive_index": null, "principal_refractive_indices": null, "birefringence": null, "reflectance_below_the_gap": null, "electronic_polarisability_Å3_per_formula_unit": null, "electronic_permittivity_tensor": null, "born_charges_e": null}, "structure": {"cell": {"a": 4.202, "c": 20.323}, "sites": [["Ag", "4d", 0, 0.5, 0.25], ["Ba", "4e", 0, 0, 0.4134], ["Co", "2a", 0, 0, 0], ["O", "4c", 0, 0.5, 0], ["Se", "4e", 0, 0, 0.1616]], "relaxed_in": "r²SCAN", "starting_structure": "a measured one from the Crystallography Open Database"}, "ground_state": {"method": "r²SCAN", "program": "dft", "energy_above_hull_meV_per_atom": 62, "magnetic_order": "antiferromagnetic"}, "notes_on_the_results": {"notes": ["The numbers that follow are only as calculated, and are too unsure to count as results. The response to a field didn't converge with the k-points of our usual mesh, and a run on a finer one gave no result.", "Electronic permittivity ε∞, with the ions held: 5.91 in the plane of a and b and 6.12 along c, with a mean of 5.98. Well below the gap and above the vibrations, the mean gives a refractive index of 2.445, and the birefringence is 0.044, with the higher index for a field along c.", "Born charges in e, as means over directions: Ag +1.06 (principal values +0.86, +1.16 and +1.16), Ba +2.89 (principal values +2.67, +2.67 and +3.35), Co +2.50 (principal values +2.13, +2.69 and +2.69), O −2.86 (principal values −3.13, −2.89 and −2.57), Se −2.34.", "Where the gap without exact exchange is narrow or closed, as it is here, HSE06's electronic permittivity can be far off.", "The remaining notes are on the crystal's structure and ground state.", "Without a U, the gap in r²SCAN of a compound with moments on an open d shell can be several times too narrow."]}, "run_times": {"this_property": ["HSE06 single point (18 atoms, 24 k-points, spin-polarised): 49 s on 16 vCPUs (AMD EPYC).", "HSE06 DFPT permittivity and Born charges with their ground state (18 atoms, 24 k-points, spin-polarised): 35 min on 32 vCPUs (AMD EPYC).", "PBEsol+U single point, 4 runs (18 atoms, spin-polarised): from 19 s (24 k-points, light settings) to 54 s (32 k-points) on 4 vCPUs, summing to 2.2 min.", "PBEsol+U single point (18 atoms, 128 k-points, spin-polarised): 24 s on 16 vCPUs (AMD EPYC).", "PBEsol+U search for the lowest filling of the orbitals, 2 runs (18 atoms, 15 k-points, spin-polarised, light settings): 10 s to 5.3 min each on 4 vCPUs (AMD EPYC).", "PBEsol+U single point with band energies, 2 runs (18 atoms, 128 k-points, spin-polarised): 19 s (bands at 4 k-points) and 35 s (bands at 83 k-points) on 16 vCPUs (AMD EPYC).", "HSE06 DFPT permittivity and Born charges with their ground state, unfinished (18 atoms, 100 k-points, spin-polarised): 10 h on 32 vCPUs (AMD EPYC).", "Together these used 340 vCPU-hours."]}}